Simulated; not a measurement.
{"material": "amorphous InGaZnO₄", "defect": "Zr in place of In", "method": "These results are calculated by density functional theory, in the hybrid HSE06 unless a key names another functional. The film is modelled by 6 periodic cells, with no surface, which were chosen from 8 for a low energy and a wide gap. First the learned potential PET-MAD-S 1.6 quenched them from the melt at about 60 K/ps, with springs to keep hot anions from pairing. r²SCAN then aged each by keeping whichever of over 100 local disturbances lowered it, and r²SCAN+rVV10 relaxed it to zero stress. Plain r²SCAN then relaxed its atoms once more. Each site is a random In atom of a cell. The film only relaxes about the defect, and isn't melted or annealed with it, so an impurity that was there during growth may be bonded otherwise. Our plane-wave PAW DFT code relaxed each charge at fixed volume and spin, first in r²SCAN (500 eV) from distorted starts and from the neighbouring charges' structures, and then in HSE06 (450 eV) from the best of those, at the k-point (¼, ¼, ¼), with Γ too for the band edges. Spin–orbit coupling and zero-point motion are left out. Charged cells have Kumagai and Oba's correction, and vertical levels that of Gake et al., both in our own code, with the film's dielectric constants from perturbation theory in r²SCAN, at Γ in one to three of its cells.", "known_error": "In our tests, mostly on vacancies, H and main-group guests in oxides and nitrides, a site's thermodynamic level in HSE06 moved by 0.05 eV in VASP at the same structures (root mean square), by 0.2 in a cell four times as large, and by 0.2 with 60% more starts, which moved a mean of six sites by 0.1. Most hardly moved, and a few by 1 eV or more. Those starts moved HSE06's vertical levels by 0.4 eV, and formation energies in both HSE06 and r²SCAN by 0.2, apart from two sites in Si₃N₄. Where we compared them, HSE06's gaps of such cells lay from about 1.5 eV under measured ones (SiO₂ and AlN) to about 1 over (Nb₂O₅), so whether a level near an edge is in a real film's gap isn't settled.", "check_against_measurements": "In HSE06, eleven vertical levels in amorphous oxides were 0.9 eV from measured absorption, photoemission and detrapping energies (root mean square), which misses our bar of 0.6, though an absorption also has the attraction that these leave out. The error in a change was 1.2 eV, against 2.1 for predicting none. HSE06's thermodynamic levels in two silicate glasses failed against redox potentials in melts: under 80% of pairs were in order, and changes were worse than predicting none. A melt compensates each charge and these cells don't, and the errors follow the defect's charge, by about 1 eV for each unit.", "definitions": "A level is the Fermi level at which two relaxed charges are equal in energy, whatever barrier lies between them. A vertical level keeps the atoms of its first charge, and has no attraction between electron and hole. Each method's edges are its own highest filled and lowest empty levels of the same cell with nothing added. They can be tail states, and they and the film's own traps can lie on the miscoordinated atoms that a fast quench leaves. U is the level at which a charge gains an electron less that at which it loses one. It is given only at sites where every carrier is on or beside the defect, and the spin on the Zr changes in both steps with no bond between anions made or broken, so its mean needn't be the difference of the mean levels. A carrier counts as spread if under about half of it lies in a sphere of 15 atoms' volume. So small a cell can't hold a shallow, hydrogen-like state. A state with no unpaired electron is spin-restricted. Each method has its own state of each charge, which is the lowest that it found, except that one with a spread carrier has to be 0.7 eV lower to count, and one with a carrier trapped elsewhere 0.5 eV. Charges that weren't tried can be lower, as the film itself can trap further carriers. A bond is any contact within 0.45 Å of the covalent radii's sum that no third atom bridges at over 80°. Formation energies have the Fermi level at the method's own valence edge, and exchange atoms with ω-Zr and tetragonal In. They leave out what the glass itself gained, where undoing the defect shows a gain. If the Zr held all the change, its formal valence would be the charge plus 3. An atom's spin or share is that in its Voronoi cell.", "charges_tried": ["+1", "0", "−1"], "site": "5 of 6", "place_angstrom": [8.05, 1.34, 9.71], "bonds_of_the_In_that_was_there_in_r2scan": "O at 2.08, O at 2.09, O at 2.13, O at 2.15, O at 2.18 Å", "the_host_cells_atoms_by_number_of_bonds_in_r2scan": {"Ga": {"4": 8, "5": 6, "6": 1}, "In": {"5": 9, "6": 6}, "O": {"3": 26, "4": 33, "5": 1}, "Zn": {"4": 9, "5": 6}}, "structure_before_relaxing_made_from_the_r2scan_host": {"lattice_angstrom": [[10.6, -0.059, 0.395], [-0.066, 11.175, 0.141], [0.393, 0.138, 10.858]], "positions_angstrom": {"Ga1": [1.38, 1.58, 4.5], "Ga2": [7.53, 7.0, 7.79], "Ga3": [9.62, 3.79, 11.62], "Ga4": [6.83, 8.03, 1.94], "Ga5": [9.24, 5.79, 5.77], "Ga6": [1.79, 3.6, 10.09], "Ga7": [7.7, 9.01, 9.91], "Ga8": [8.9, 9.95, 2.84], "Ga9": [10.63, 9.94, 10.48], "Ga10": [6.16, 10.02, 4.34], "Ga11": [10.18, 0.3, 7.82], "Ga12": [4.55, 5.73, 8.02], "Ga13": [0.6, 0.94, 1.08], "Ga14": [3.79, 7.86, 2.95], "Ga15": [2.96, 10.73, 3.1], "In16": [4.74, 8.88, 8.29], "In17": [4.04, 1.18, 6.01], "In18": [5.61, 6.95, 5.17], "In19": [6.97, 5.19, 2.85], "In20": [2.23, 6.42, 6.03], "In21": [6.56, 4.03, 5.97], "In22": [4.73, 2.64, 8.94], "In23": [10.04, 5.07, 8.82], "In24": [2.7, 0.05, 8.93], "In25": [8.59, 1.82, 3.44], "In26": [10.65, 8.45, 7.77], "In27": [0.81, 7.82, 3.64], "In28": [9.82, 7.12, 0.9], "In29": [0.23, 4.5, 3.02], "O30": [0.6, 2.84, 11.37], "O31": [8.21, 6.08, 9.19], "O32": [2.21, 4.14, 2.46], "O33": [0.51, 6.43, 2.05], "O34": [2.48, 11.25, 4.87], "O35": [0.88, 3.6, 8.49], "O36": [1.32, 8.24, 10.39], "O37": [10.33, 5.34, 10.89], "O38": [8.12, 6.76, 2.06], "O39": [5.58, 7.15, 3.04], "O40": [2.74, 2.77, 5.14], "O41": [0.54, 1.57, 6.31], "O42": [2.83, 6.67, 3.99], "O43": [5.39, 4.55, 9.18], "O44": [3.86, 10.44, 7.25], "O45": [8.47, 1.33, 7.61], "O46": [1.84, 1.09, 2.49], "O47": [6.68, 8.7, 5.5], "O48": [3.15, 2.37, 10.46], "O49": [8.86, 3.96, 2.55], "O50": [7.97, 11.05, 4.67], "O51": [1.2, -0.35, -0.07], "O52": [6.78, 8.56, 8.34], "O53": [3.13, 1.77, 7.86], "O54": [9.65, 8.81, 4.06], "O55": [5.58, 0.54, 4.77], "O56": [8.51, 3.34, 10.25], "O57": [6.19, 5.92, 7.02], "O58": [2.16, 9.14, 2.52], "O59": [5.65, 2.38, 6.96], "O60": [4.06, 10.01, 10.06], "O61": [4.07, 7.58, 6.56], "O62": [4.29, 9.35, 4.07], "O63": [10.51, 2.56, 4.36], "O64": [3.48, 7.29, 1.2], "O65": [7.12, 10.67, 10.28], "O66": [7.86, 2.65, 5.19], "O67": [10.95, 5.73, 5.14], "O68": [5.98, 4.92, 0.96], "O69": [9.68, 0.44, 2.34], "O70": [9.35, 9.18, 1.2], "O71": [4.34, 11.2, 1.99], "O72": [1.4, 8.38, 5.66], "O73": [4.21, 7.08, 9.25], "O74": [0.95, 6.62, 7.83], "O75": [9.0, 7.33, 6.73], "O76": [7.11, 1.85, 1.99], "O77": [5.32, 4.84, 4.45], "O78": [6.61, 8.07, 11.09], "O79": [1.01, 10.21, 8.31], "O80": [9.51, 10.02, 7.08], "O81": [9.87, 11.61, 9.85], "O82": [7.02, 9.69, 2.68], "O83": [9.47, 8.56, 9.65], "O84": [2.6, 5.19, 10.42], "O85": [4.55, 2.83, 2.53], "O86": [6.02, 1.85, 10.33], "O87": [9.13, 4.42, 7.02], "O88": [7.72, 5.6, 4.8], "O89": [3.25, 4.88, 7.04], "Zn90": [2.38, 8.95, 0.52], "Zn91": [7.26, 0.97, 6.08], "Zn92": [7.14, 4.77, 10.0], "Zn93": [3.66, 4.05, 3.83], "Zn94": [3.07, 9.4, 5.75], "Zn95": [8.57, 9.28, 5.63], "Zn96": [1.99, 3.18, 6.99], "Zn97": [5.28, 6.62, 10.97], "Zn98": [5.12, -0.26, 0.12], "Zn99": [5.55, 1.21, 2.92], "Zn100": [2.28, 5.76, 1.36], "Zn101": [5.82, 2.95, 1.01], "Zn102": [2.97, 2.49, 1.53], "Zn103": [9.54, 2.65, 6.36], "Zn104": [2.14, 6.77, 9.43], "Zr105": [8.05, 1.34, 9.71]}}, "gap_in_hse06_ev": 2.5, "gap_in_r2scan_ev": 1.34, "levels": [{"charges": "+1/0", "above_valence_edge_in_hse06_ev": null, "below_conduction_edge_in_hse06_ev": null, "notes_on_hse06": ["Here there is no value, as a carrier is spread over the cell at charge 0."]}, {"charges": "0/−1", "above_valence_edge_in_hse06_ev": null, "below_conduction_edge_in_hse06_ev": null, "notes_on_hse06": ["Here there is no value, as a carrier is spread over the cell at charge 0 and −1."]}], "states_in_hse06": [{"charge": "+1", "unpaired_electrons": 0, "lowest_of_the_charges_tried_at_fermi_levels": "throughout the gap", "formation_energy_in_r2scan_ev": -6.73, "correction_included_in_hse06_ev": 0.2, "bonds_of_the_added_Zr": "O at 1.97, O at 2.00, O at 2.02, O at 2.09, O at 2.17 Å", "unpaired_electrons_tried_in_either_method": [0], "starts": {"HSE06": 1, "r²SCAN": 6}, "largest_force_ev_per_angstrom": 0.015, "relaxed_positions_of_atoms_that_moved_over_0.15_angstrom": {"O45": [8.35, 1.36, 7.7]}}, {"charge": "0", "unpaired_electrons": 1, "carriers": "some spread over the cell", "bonds_of_the_added_Zr": "O at 1.97, O at 2.00, O at 2.02, O at 2.08, O at 2.17 Å", "atoms_with_most_spin": [{"atom": "In21", "spin": 0.03, "from_the_added_atom_angstrom": 4.9, "bonds": "O at 2.05, O at 2.10, O at 2.13, O at 2.20, O at 2.27 Å"}], "unpaired_electrons_tried_in_either_method": [1], "starts": {"HSE06": 2, "r²SCAN": 7}, "largest_force_ev_per_angstrom": 0.013}, {"charge": "−1", "unpaired_electrons": 0, "carriers": "some spread over the cell", "bonds_of_the_added_Zr": "O at 1.97, O at 2.00, O at 2.02, O at 2.08, O at 2.16 Å", "other_minima": [{"uncorrected_energy_over_this_in_hse06_ev": 0.15, "unpaired_electrons": 0}, {"uncorrected_energy_over_this_in_hse06_ev": 0.72, "unpaired_electrons": 2}], "unpaired_electrons_tried_in_either_method": [0, 2], "starts": {"HSE06": 5, "r²SCAN": 10}, "largest_force_ev_per_angstrom": 0.011}]}